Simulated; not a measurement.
{"series": "added HCl, on bare diamond(100), with symmetric dimers (2×1)", "what_changes": "the coverage", "about": "These values are gathered from the members' own records, and the series may have further members that aren't given here. A pair of members is compared in the methods that have both. The methods disagree on it if two put it in opposite orders, each by more than any stated margin, and it's otherwise too close to tell if one is within that margin. Signs are counted likewise. A percentage is null where the mean size is within the margin. Agreement between methods doesn't show that they're right.", "quantities": [{"quantity": "the mean energy of HCl(g) → HCl(surface, split or whole), in eV"}, {"quantity": "the rise of the vacuum level over the slab's inside, in eV", "methods_and_checks": [{"for": ["1.0 per nm², or 1/16 for each (1×1) cell of the unreconstructed face", "4.0 per nm², or 1/4 for each (1×1) cell of the unreconstructed face", "7.9 per nm², or 1/2 for each (1×1) cell of the unreconstructed face", "11.9 per nm², or 3/4 for each (1×1) cell of the unreconstructed face"], "about": "r²SCAN+rVV10, on the lowest structures that a search on learned potentials and DFT's relaxations found. A mean or a change counts from the starting surface. RPBE, rev-vdW-DF2 and HSE06 are single points on the r²SCAN+rVV10 structures and lattice, and of those only rev-vdW-DF2 has dispersion. The cell keeps the untreated lattice, so a modified layer can be strained. Energies have no zero-point, thermal or spin–orbit terms, and none is a barrier. Against measurements, r²SCAN+rVV10 overbound atoms on metals by a mean 12% of their bonds (28% for halogens), where RPBE erred by 5%, and its shifts of levels were off by 38%. Both missed our marks. No binding energy was checked on a semiconductor."}, {"for": ["15.8 per nm², or 1 for each (1×1) cell of the unreconstructed face"], "about": "r²SCAN+rVV10, on the lowest structures that a search on learned potentials and DFT's relaxations found. A mean or a change counts from the starting surface. RPBE, rev-vdW-DF2 and HSE06 are single points on the r²SCAN+rVV10 structures and lattice, and of those only rev-vdW-DF2 has dispersion. The cell keeps the untreated lattice, so a modified layer can be strained. Energies have no zero-point, thermal or spin–orbit terms, and none is a barrier. Against measurements, r²SCAN+rVV10 overbound atoms on metals by a mean 12% of their bonds (28% for halogens), where RPBE erred by 5%, and its shifts of levels were off by 38%. Both missed our marks. No binding energy was checked on a semiconductor. A rebuilt layer's shift of levels depends on the structure that its search ended in, which all the methods share. In 76 such layers a second search moved it by a mean 22% (0.24 eV) in r²SCAN+rVV10, and by up to 2 eV, with a change of sign. It moved 78 plain overlayers' shifts by a mean 4%, and seven of those by 0.05 to 0.5 eV."}], "members": [{"member": "1.0 per nm², or 1/16 for each (1×1) cell of the unreconstructed face", "r²SCAN+rVV10": -0.09, "RPBE": -0.11, "rev-vdW-DF2": -0.13, "HSE06": -0.09}, {"member": "4.0 per nm², or 1/4 for each (1×1) cell of the unreconstructed face", "r²SCAN+rVV10": -0.27, "RPBE": -0.34, "rev-vdW-DF2": -0.43, "HSE06": -0.31}, {"member": "7.9 per nm², or 1/2 for each (1×1) cell of the unreconstructed face", "r²SCAN+rVV10": -0.4, "RPBE": -0.46, "rev-vdW-DF2": -0.56, "HSE06": -0.43}, {"member": "11.9 per nm², or 3/4 for each (1×1) cell of the unreconstructed face", "r²SCAN+rVV10": 0.26, "RPBE": 0.2, "rev-vdW-DF2": 0.07, "HSE06": 0.24}, {"member": "15.8 per nm², or 1 for each (1×1) cell of the unreconstructed face", "note": "Its own record lists a doubt.", "RPBE": -0.49, "rev-vdW-DF2": -0.59, "HSE06": -0.46}]}, {"quantity": "the energy to take off CCl(g), in eV", "methods_and_checks": ["r²SCAN+rVV10. Each value is one local removal from the lowest structure that a search found, with ligands from within 5 Å. What stays behind was only relaxed, so a value is an upper bound, and can jump by several eV between members with the atom that was within reach and how well its hole heals. All the methods share those structures, so their agreement doesn't make such a jump a trend in etching. None has been checked against a measurement. RPBE, rev-vdW-DF2 and HSE06 are single points on the r²SCAN+rVV10 structures and lattice, and of those only rev-vdW-DF2 has dispersion. The cell keeps the untreated lattice, so a modified layer can be strained. Energies have no zero-point, thermal or spin–orbit terms, and none is a barrier."], "members": [{"member": "1.0 per nm², or 1/16 for each (1×1) cell of the unreconstructed face", "note": "Bonds cut: 3 C–C. It had 1 of its 1 ligand already. Its own record lists a doubt.", "r²SCAN+rVV10": 8.49, "RPBE": 7.72, "rev-vdW-DF2": 8.79, "HSE06": 8.74}, {"member": "4.0 per nm², or 1/4 for each (1×1) cell of the unreconstructed face", "note": "Bonds cut: 3 C–C. It had 1 of its 1 ligand already. Its own record lists a doubt.", "r²SCAN+rVV10": 8.64, "RPBE": 7.86, "rev-vdW-DF2": 8.94, "HSE06": 8.9}, {"member": "7.9 per nm², or 1/2 for each (1×1) cell of the unreconstructed face", "note": "Bonds cut: 3 C–C. It had 1 of its 1 ligand already. With the rest in its lowest known form it would be 9.05 eV in r²SCAN+rVV10.", "r²SCAN+rVV10": 9.16, "RPBE": 7.81, "rev-vdW-DF2": 9.11, "HSE06": 9.27}, {"member": "11.9 per nm², or 3/4 for each (1×1) cell of the unreconstructed face", "note": "Bonds cut: 3 C–C, 1 C–H and 1 Cl–H. It had none of its 1 ligand, and took 1 from other atoms.", "r²SCAN+rVV10": 7.69, "RPBE": 7.0, "rev-vdW-DF2": 7.79, "HSE06": 7.65}], "agreement": {"margin": 0.03, "all methods": {"on_each_member's_sign": {"agree": 4, "disagree": 0}, "on_each_pair's_order": {"agree": 5, "disagree": 1}}, "RPBE against r²SCAN+rVV10": {"on_each_member's_sign": {"agree": 4, "disagree": 0}, "on_each_pair's_order": {"agree": 5, "disagree": 1}, "mean_difference": -0.898, "mean_absolute_difference_as_percent_of_the_mean_size": 10.6, "mean_absolute_difference_in_changes_between_members_as_percent_of_their_mean_size": 43.6}, "rev-vdW-DF2 against r²SCAN+rVV10": {"on_each_member's_sign": {"agree": 4, "disagree": 0}, "on_each_pair's_order": {"agree": 6, "disagree": 0}, "mean_difference": 0.162, "mean_absolute_difference_as_percent_of_the_mean_size": 2.2, "mean_absolute_difference_in_changes_between_members_as_percent_of_their_mean_size": 27.4}, "HSE06 against r²SCAN+rVV10": {"on_each_member's_sign": {"agree": 4, "disagree": 0}, "on_each_pair's_order": {"agree": 6, "disagree": 0}, "mean_difference": 0.145, "mean_absolute_difference_as_percent_of_the_mean_size": 1.9, "mean_absolute_difference_in_changes_between_members_as_percent_of_their_mean_size": 22.8}}}, {"quantity": "the energy to take off CCl₂(g), in eV", "methods_and_checks": ["r²SCAN+rVV10. Each value is one local removal from the lowest structure that a search found, with ligands from within 5 Å. What stays behind was only relaxed, so a value is an upper bound, and can jump by several eV between members with the atom that was within reach and how well its hole heals. All the methods share those structures, so their agreement doesn't make such a jump a trend in etching. None has been checked against a measurement. RPBE, rev-vdW-DF2 and HSE06 are single points on the r²SCAN+rVV10 structures and lattice, and of those only rev-vdW-DF2 has dispersion. The cell keeps the untreated lattice, so a modified layer can be strained. Energies have no zero-point, thermal or spin–orbit terms, and none is a barrier."], "members": [{"member": "4.0 per nm², or 1/4 for each (1×1) cell of the unreconstructed face", "note": "Bonds cut: 2 C–Cl and 3 C–C. It had none of its 2 ligands, and took 2 from other atoms.", "r²SCAN+rVV10": 9.37, "RPBE": 7.85, "rev-vdW-DF2": 9.24, "HSE06": 9.27}, {"member": "7.9 per nm², or 1/2 for each (1×1) cell of the unreconstructed face", "note": "Bonds cut: 3 C–C, 1 C–H and 2 C–Cl. It had none of its 2 ligands, and took 2 from other atoms.", "r²SCAN+rVV10": 9.66, "RPBE": 7.8, "rev-vdW-DF2": 9.51, "HSE06": 9.39}, {"member": "11.9 per nm², or 3/4 for each (1×1) cell of the unreconstructed face", "note": "Bonds cut: 3 C–C, 1 C–H and 2 C–Cl. It had none of its 2 ligands, and took 2 from other atoms.", "r²SCAN+rVV10": 8.85, "RPBE": 6.86, "rev-vdW-DF2": 8.75, "HSE06": 8.62}, {"member": "15.8 per nm², or 1 for each (1×1) cell of the unreconstructed face", "note": "Bonds cut: 2 C–C. It had 2 of its 2 ligands already. With the rest in its lowest known form it would be 2.20 eV in r²SCAN+rVV10, by a run with a doubt. Its own record lists a doubt.", "RPBE": 1.05, "rev-vdW-DF2": 3.17, "HSE06": 2.5}]}, {"quantity": "the energy to take off CCl₄(g), in eV", "methods_and_checks": ["r²SCAN+rVV10. Each value is one local removal from the lowest structure that a search found, with ligands from within 5 Å. What stays behind was only relaxed, so a value is an upper bound, and can jump by several eV between members with the atom that was within reach and how well its hole heals. All the methods share those structures, so their agreement doesn't make such a jump a trend in etching. None has been checked against a measurement. RPBE, rev-vdW-DF2 and HSE06 are single points on the r²SCAN+rVV10 structures and lattice, and of those only rev-vdW-DF2 has dispersion. The cell keeps the untreated lattice, so a modified layer can be strained. Energies have no zero-point, thermal or spin–orbit terms, and none is a barrier."], "members": [{"member": "7.9 per nm², or 1/2 for each (1×1) cell of the unreconstructed face", "note": "Bonds cut: 3 C–C, 1 C–H and 4 C–Cl. It had none of its 4 ligands, and took 4 from other atoms.", "r²SCAN+rVV10": 9.69, "RPBE": 7.1, "rev-vdW-DF2": 9.56, "HSE06": 9.02}, {"member": "11.9 per nm², or 3/4 for each (1×1) cell of the unreconstructed face", "note": "Bonds cut: 3 C–C, 1 C–H, 3 C–Cl and 1 Cl–H. It had none of its 4 ligands, and took 4 from other atoms. With the rest in its lowest known form it would be 9.12 eV in r²SCAN+rVV10, by a run with a doubt.", "r²SCAN+rVV10": 9.73, "RPBE": 6.89, "rev-vdW-DF2": 9.57, "HSE06": 8.91}, {"member": "15.8 per nm², or 1 for each (1×1) cell of the unreconstructed face", "note": "Bonds cut: 2 C–C, 1 C–H and 3 C–Cl. It had 1 of its 4 ligands, and took 3 from other atoms. With the rest in its lowest known form it would be -0.34 eV in r²SCAN+rVV10. Its own record lists a doubt.", "RPBE": -2.75, "rev-vdW-DF2": 0.48, "HSE06": -0.59}]}]}